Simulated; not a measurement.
{"formula": "ThPdIn", "space_group": "P-62m", "property": "Bader charges", "method": {"name": "r²SCAN, with Bader's analysis of the density", "program": "our DFT code", "known_error": "In our tests on over 100 crystals, our DFT code's and VASP's mean charges of an element differed by 0.01 e in the median, and by about 0.3 e at most, in perchlorates, where our DFT code's match a calculation with all the electrons."}, "notes": ["Sites are numbered by element in the order of the structure's list, and are given only where an element's atoms differ by 0.05 e or more.", "A Bader charge is not an oxidation state: in a salt it's usually smaller, and in an alloy it also counts how the atoms share the space.", "Our own script averages the atoms' charges, and gives any maximum of the density on a bond between two like atoms of a non-metal or metalloid to those atoms.", "Electrons between the atoms, as in an electride, count as an atom's unless the density has a maximum there.", "The values leave out spin–orbit coupling."], "structure": {"cell": {"a": 7.576, "c": 4.224}, "sites": [["Th", "3f", 0.416, 0, 0], ["Pd", "1a", 0, 0, 0], ["Pd", "2d", "1/3", "2/3", 0.5], ["In", "3g", 0.7544, 0, 0.5]], "relaxed_in": "r²SCAN", "starting_structure": "a calculated one from the Open Quantum Materials Database"}, "values": {"mean_charges_e": {"Th": 1.64, "Pd": -1.39, "In": -0.25}, "charges_of_unlike_sites_e": {"Pd1": -1.17, "Pd2": -1.5}, "mean_basin_volumes_Å3": {"Th": 23.8, "Pd": 23.6, "In": 22.6}}, "ground_state": {"method": "r²SCAN", "program": "our DFT code", "energy_above_hull_meV_per_atom": 0, "magnetic_order": "none"}, "run_times": {"this_property": ["Our DFT code, r²SCAN single point with Bader charges (9 atoms, 588 k-points): 46 s on 4 vCPUs (AMD EPYC)."]}}